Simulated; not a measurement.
{"formula": "Pd8AgTe2", "space_group": "Cm", "property": "electric field gradients and quadrupole couplings", "method": {"name": "r²SCAN", "program": "our DFT code", "known_error": "In our tests on 74 crystals, 83 quadrupole couplings of various elements lay typically 10% from the measured ones, and within 25% four times in five, though small ones can be far off."}, "notes": ["The gradients are for atoms at rest. Vzz is the tensor's principal value of largest size. A coupling is the size of eQVzz/h, for the isotope's tabulated quadrupole moment Q (Stone, IAEA, INDC(NDS)-0833, 2021). A site's number counts its element's sites in the structure's order.", "Spin–orbit coupling is left out, which can move the gradients at and beside Te. In our tests it moved some heavy elements' by next to nothing, and Bi's in Bi₂Se₃ by over half."], "caution": "Some of these results are doubtful; see the notes after them.", "values": {"sites": {"Pd1": {"Vzz_1e21_V_per_m2": -4.13, "asymmetry": 0.08, "Vzz_axis": "at 88° to its shortest bond (to Te)", "isotope": "105Pd", "quadrupole_coupling_size_MHz": 65.8, "highest_NQR_line_MHz": 19.7}, "Pd2": {"Vzz_1e21_V_per_m2": 2.99, "asymmetry": 0.67, "Vzz_axis": "along b", "isotope": "105Pd", "quadrupole_coupling_size_MHz": 47.7, "highest_NQR_line_MHz": 13.3}, "Pd3": {"Vzz_1e21_V_per_m2": 5.17, "asymmetry": 0.29, "Vzz_axis": "at 13° to its shortest bond (to Te)", "isotope": "105Pd", "quadrupole_coupling_size_MHz": 82.5, "highest_NQR_line_MHz": 24.4}, "Pd4": {"Vzz_1e21_V_per_m2": -3.91, "asymmetry": 0.57, "Vzz_axis": "along its bonds to Ag and Pd", "isotope": "105Pd", "quadrupole_coupling_size_MHz": 62.5, "highest_NQR_line_MHz": 17.7}, "Pd5": {"Vzz_1e21_V_per_m2": -5.18, "asymmetry": 0.85, "Vzz_axis": "towards a neighbouring Pd", "isotope": "105Pd", "quadrupole_coupling_size_MHz": 82.6, "highest_NQR_line_MHz": 22.4}, "Ag": {"Vzz_1e21_V_per_m2": 3.95, "asymmetry": 0.03}, "Te": {"Vzz_1e21_V_per_m2": 4.03, "asymmetry": 0.69}}}, "structure": {"cell": {"a": 7.408, "b": 13.129, "c": 4.694, "beta": 124.89}, "sites": [["Pd", "2a", 0, 0, 0], ["Pd", "2a", 0.2479, 0, 0.7435], ["Pd", "4b", 0.0932, 0.3744, 0.9742], ["Pd", "4b", 0.2931, 0.1691, 0.1683], ["Pd", "4b", 0.3114, 0.3046, 0.6789], ["Ag", "2a", 0.5652, 0, 0.4604], ["Te", "4b", 0.0223, 0.1571, 0.383]], "relaxed_in": "r²SCAN", "starting_structure": "a calculated one from the Alexandria database"}, "ground_state": {"method": "r²SCAN", "program": "our DFT code", "energy_above_hull_meV_per_atom": 40, "magnetic_order": "none"}, "notes_on_the_results": {"notes": ["By Löwdin's projections, Pd1's d orbitals hold 9.44 electrons, and dxy + dx²−y² − (dxz + dyz)/2 − dz² is −0.11, with z along the axis of Vzz; Pd3's d orbitals hold 9.47 electrons, and dxy + dx²−y² − (dxz + dyz)/2 − dz² is +0.12, with z along the axis of Vzz; Pd5's d orbitals hold 9.40 electrons, and dxy + dx²−y² − (dxz + dyz)/2 − dz² is −0.15, with z along the axis of Vzz. These counts move charge from anions to cations, so they compare only between sites with like neighbours, and to about 0.03 electron. A positive imbalance makes Vzz more positive, but uneven p orbitals, which aren't counted, often outweigh it.", "The gradient at Pd1, Pd2, Pd3, Pd4 and Pd5 is what is left of large parts that cancel. In our repeats of gradients over 0.3 × 10²¹ V/m² that passed our other checks, our DFT code's and VASP's sizes differed by over a quarter at 3 of 36 sites of Pd and 12 of 55 of Pt.", "At Ag and Te, a coarser mesh of k-points may change the gradient by up to a quarter, or by 0.04 × 10²¹ V/m² where it is small.", "Where the asymmetry is near 1, Vzz's sign and axis say little.", "The remaining notes are on the crystal's structure and ground state.", "Another structure of this formula, one from Alexandria in space group C2/m, lies 26 meV per atom below the crystal."]}, "run_times": {"this_property": ["Our DFT code, r²SCAN single point with electric field gradients, 2 runs (11 atoms): 25 s (480 k-points) and 76 s (1,050 k-points) on 16 vCPUs (Intel Xeon).", "Our DFT code, r²SCAN single point (11 atoms, 480 k-points): 56 s on 16 vCPUs (Intel Xeon).", "Together these used 42 vCPU-minutes."]}}